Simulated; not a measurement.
{"material": "amorphous Si₃₁As₂₄Se₄₅", "nominal_atomic_percent": {"As": 24.0, "Se": 45.0, "Si": 31.0}, "how_its_cells_were_made": "A learned potential (a NEP) cooled 6 melts of about 100 atoms (starting temperature 1200 K) at 0.7 K/ps, under 0.3 GPa, and another, PET-MAD, annealed them. VASP, in r²SCAN+rVV10 without spin, then relaxed each glass's atoms and volume at 0 K. The melts were cooled under a load, which was chosen to bring six trial glasses near their measured densities. So fast a quench leaves more disorder than a real glass has, and the composition may really crystallise or unmix.", "cells": 6, "density": {"method": "The volume that VASP's r²SCAN+rVV10 gave after the learned potential's quench.", "known_error": "It was about 4% under the measured density in 32 chalcogenide glasses and films.", "g_per_cm3": 3.58}, "thermal_conductivity": {"method": "Calculated by the harmonic theory of Allen and Feldman, in r²SCAN+rVV10 without spin, by our plane-wave PAW DFT code. That relaxed each cell's atoms again at its volume, to 0.003 eV/Å, and found its force constants by perturbation theory, at 300 eV and Γ. They were interpolated to 4×4×4 wavevectors, with the long-ranged forces of the Born charges. Those forces are left out in cells 2 and 5, where the filled and empty levels at that k-point, which may be a defect's, lie within 0.5 eV, and the levels there are smeared by 0.05 eV. A mode's diffusivity sums its couplings to the others by the heat flux, and we gave that sum's delta function a Gaussian's standard deviation of 0.53 to 0.54 meV, which is four spacings of the lower half of the modes. The modes have Bose–Einstein statistics, and the structure is frozen at every temperature. Anharmonicity, the long free paths of sound waves, any electrons' heat and a film's interfaces are left out.", "known_error": "It usually reads low, and it failed its check on changes. For about 35 chalcogenide glasses and films at room temperature, it gave a median of about 0.75 of the measured value, and 0.6 to 1.15 for eight in ten. Most bulk selenides read about 0.7, as did Ge₂Sb₂Te₅, the best-measured film, while one laboratory's films and two Te-rich glasses mostly read high. It followed the changes among bulk Ge–Ga–Se glasses, but among like tellurides it did worse than assuming none. Other temperatures are unchecked, and many such glasses soften or crystallise below 600 K.", "numerical_tests": "In tests on about ten chalcogenide cells, another k-point moved the value at 300 K by up to 4%, and the recommended 500 eV by about 1% at most. Leaving out the Born charges' forces lowered it by 2 to 6%. VASP's force constants, with our own sum, gave 7% more in one cell. Twice the atoms moved GeSe₂'s by −1 ± 3%.", "at_300_k_w_per_m_k": 0.17, "its_standard_error_over_the_cells": 0.003, "by_cell_at_300_k_w_per_m_k": {"1": 0.156, "2": 0.169, "3": 0.174, "4": 0.172, "5": 0.179, "6": 0.168}, "thermal_diffusivity_at_300_k_mm2_per_s": 0.132, "by_temperature_w_per_m_k": {"100 K": 0.141, "150 K": 0.154, "200 K": 0.162, "250 K": 0.167, "300 K": 0.17, "400 K": 0.173, "500 K": 0.174, "600 K": 0.175}}, "minimum_thermal_conductivity": {"method": "Cahill and Pohl's formula, for comparison, with the speeds of sound from Voigt's averages of VASP's r²SCAN+rVV10 elastic constants. For those a learned potential proposed how the ions follow a strain.", "known_error": "It reads high. For about 35 chalcogenides, the value at 300 K was a median 1.3 times the measured one, and 1.1 to 2.1 for eight in ten. Such cells' Young's moduli average about 14% under the measured ones, so the speeds are probably a little low.", "longitudinal_and_transverse_speeds_km_per_s": [2.71, 1.51], "at_300_k_w_per_m_k": 0.33, "at_high_temperature_w_per_m_k": 0.34}, "thermodynamics": {"method": "Our harmonic sums over the same r²SCAN+rVV10 modes of our DFT code, at constant volume.", "known_error": "They weren't checked against measurements. They leave out anharmonicity, expansion, the glass transition and the configurational entropy.", "heat_capacity_j_per_g_k": {"100 K": 0.224, "150 K": 0.284, "200 K": 0.321, "250 K": 0.344, "300 K": 0.359, "400 K": 0.376, "500 K": 0.384, "600 K": 0.389}, "vibrational_entropy_at_300_k_j_per_k_and_mole_of_atoms": 33.7, "zero_point_energy_mev_per_atom": 38.8}, "vibrations": {"method": "Our sums over the same harmonic r²SCAN+rVV10 modes and Allen–Feldman diffusivities of our DFT code, with the cells pooled. A participation ratio is 1 where all atoms share a mode's energy equally.", "known_error": "They weren't checked against measurements. In four cells of various glasses, VASP's wavenumbers agreed within about 5 cm⁻¹ (root mean square). So small a cell describes the lowest band poorly, and overstates a localised mode's participation ratio.", "columns": ["per cent of the modes", "their mean diffusivity in mm²/s", "per cent of the conductivity at 300 K", "their mean participation ratio at Γ", "per cent of the infrared intensity at Γ, by the Born charges of cells 1, 3, 4 and 6"], "by_wavenumber_per_cm": {"0 to 50": [10.2, 0.38, 32.6, 0.35, 0.3], "50 to 100": [19.3, 0.211, 34.1, 0.38, 1.5], "100 to 150": [18.0, 0.127, 18.7, 0.39, 2.0], "150 to 200": [8.7, 0.048, 3.4, 0.21, 1.7], "200 to 250": [11.3, 0.019, 1.6, 0.11, 5.1], "250 to 300": [3.3, 0.006, 0.2, 0.05, 3.2], "300 to 350": [4.0, 0.017, 0.5, 0.06, 13.1], "350 to 400": [9.2, 0.072, 4.3, 0.12, 48.0], "400 to 450": [10.0, 0.064, 3.9, 0.13, 18.3], "450 to 500": [5.2, 0.027, 0.8, 0.07, 6.3], "500 to 550": [0.8, 0.006, 0.0, 0.03, 0.5]}}, "dielectric_response": {"method": "Perturbation theory in r²SCAN+rVV10 by our DFT code, on one shifted k-point, with the ions' part from the harmonic modes at Γ. One soft mode can dominate that part in a cell, so these are medians over cells 1, 3, 4 and 6.", "known_error": "These weren't checked against measurements, and defect levels in a quenched cell's gap can inflate them. In 99 chalcogenide cells the electronic constant was a median 6% above that of a method in VASP, and the static one 9%. In cell 4, the program warned that the k-points may be too few for this response.", "electronic_dielectric_constant": 6.43, "static_dielectric_constant": 8.42, "mean_born_charges_e": {"As": -0.11, "Se": -1.27, "Si": 1.93}}, "run_times": ["r²SCAN+rVV10 relaxation, perturbation theory with a field and Allen–Feldman sums in our DFT code, 4 runs (100 atoms): 719 to 971 s each on 16 vCPUs (AMD EPYC).", "r²SCAN+rVV10 relaxation, perturbation theory and Allen–Feldman sums in our DFT code, 2 runs (100 atoms): 829 to 836 s each on 16 vCPUs (AMD EPYC)."]}